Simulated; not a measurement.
{"formula": "Mn5Ge3", "space_group": "P6_3/mcm", "property": "orbital make-up of the electronic states", "method": {"name": "r²SCAN, with Löwdin's projections of the states", "program": "our DFT code", "known_error": "In our tests on 61 crystals, our DFT code and VASP agreed within 0.05 eV on a centre and 1 point on a share nine times in ten, but another choice of orbitals often changes a share by 10 to 60% of itself, and typically moves a centre by 0.1 eV, or by 0.3 for an early metal's d and 0.7 for a metal's p."}, "notes": ["Our DFT code projects the states on free atoms' orbitals, made orthogonal by Löwdin's method, and our own script averages over energy, so counts and shares are approximate.", "A shell's centre is the mean energy of the middle 80% of its filled states, over all its element's atoms, and its marks are the means around their 10% and 90% points. Its count includes its share of the bonds, so a formally empty shell has one too.", "Energies are from the Fermi level, and states are counted down to −12 eV, or −17 for Ge 4s and Ge 4p. A shell may have gaps between its marks, so its centre is a mean and needn't be a level. Weight in a distant band can pull a mark far out, and the centre too.", "Densities of states are of both spins, and are converged to about 5%, except beside narrow peaks and in dips. Those at the Fermi level are averaged over about 0.1 eV, so beside a steep edge they take in its tail.", "The rest of the states lies in shells that aren't named, such as most elements' outer s, or in no orbital, as between the atoms. Most metals' empty p shells aren't projected on, so their neighbours' counts and shares take in part of that weight.", "The remaining notes are on the crystal's structure and ground state.", "r²SCAN can give a metal moments that are too large, or that the real one lacks, and can choose the wrong order.", "r²SCAN's large moments on Mn made several metals' volumes over 5% too large in our tests."], "structure": {"cell": {"a": 7.19, "c": 5.002}, "sites": [["Mn", "4d", "1/3", "2/3", 0], ["Mn", "6g", 0.2414, 0, 0.25], ["Ge", "6g", 0.6052, 0, 0.25]], "relaxed_in": "r²SCAN", "starting_structure": "a calculated one from the Materials Project"}, "values": {"filled_shells": {"Mn 3d": {"electrons_per_atom": 5.8, "centre_eV": -2.59, "lower_mark_eV": -4.6, "upper_mark_eV": -0.8}, "Ge 4s": {"electrons_per_atom": 1.5, "centre_eV": -9.74, "lower_mark_eV": -11.7, "upper_mark_eV": -5.0}, "Ge 4p": {"electrons_per_atom": 3.3, "centre_eV": -4.12, "lower_mark_eV": -7.2, "upper_mark_eV": -1.5}}, "states_at_the_fermi_level_per_eV_per_atom": 0.41, "mean_states_per_eV_per_atom_in_ranges_from_the_fermi_level": {"−1.5 to 0 eV": 0.67, "−0.3 to 0 eV": 0.46, "0 to 0.3 eV": 0.4, "0 to 1.5 eV": 0.58}, "shares_at_the_fermi_level_percent": {"Mn 3d": 73, "Ge 4p": 16, "Ge 4s": 3, "the rest": 9}, "states_at_the_fermi_level_per_eV_per_atom_of_its_element": {"Mn 3d": 0.48, "Ge 4s": 0.034, "Ge 4p": 0.17}}, "ground_state": {"method": "r²SCAN", "program": "our DFT code", "energy_above_hull_meV_per_atom": 0, "magnetic_order": "ferromagnetic"}, "notes_on_the_results": {"notes": ["Within 1.5 eV of the Fermi level the density of states, per eV and atom and averaged over about 0.1 eV, is highest (1.16) at −1.40 eV. Within 1.5 eV of the Fermi level it is lowest (0.39) at +0.15 eV."]}, "run_times": {"this_property": ["Our DFT code, r²SCAN single point with density of states (16 atoms, 252 k-points, 1,573-point k-mesh for the density of states, spin-polarised): 56 s on 16 vCPUs (AMD EPYC)."]}}